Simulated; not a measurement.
{"formula": "Ga2TiF6", "space_group": "P-3m1", "property": "relaxed structure and formation energy", "method": {"name": "r²SCAN+U+rVV10 (U = 1.4 eV on Ti)", "program": "dft", "known_error": "On oxides and halides with a U in our tests, it missed measured formation enthalpies by 0.03 eV per atom and volumes by 2% on average; but in 131 F-rich crystals, r²SCAN+rVV10, mostly without a U, made every volume smaller than the measured one, by 6% on average. Its competing phases and elements may have used any of our builds. Put on one zero, their energies agreed within 0.13 meV per atom in nine of ten, but about one magnetic run in fifty ended in another state."}, "notes": ["The hull is built from a list of measured and predicted phases of these elements, in the same method. Most of those were relaxed by a learned potential and then loosely by DFT, which in a few left the potential's cell as it was.", "The energies of the metals with a U, and of O₂, F₂ and Cl₂, each have a shift that is fitted to measured formation enthalpies.", "In our tests on fluorides of Cr and Co, the method favoured the metal's higher valence by about 0.2 eV per metal atom, which bears on the energy above the hull.", "The formation energy is relative to α-Ga, Ti's fitted energy and F₂'s fitted energy.", "Our list of phases has no other structure of this formula, so none was compared.", "In our tests on five chlorides and bromides, the gap in r²SCAN with a U was up to 1.5 eV too narrow. We have tested no fluoride, whose gap may be several eV too narrow."], "caution": "Some of these results are doubtful; see the notes after them.", "values": {"formation_energy_eV_per_atom": -2.752, "energy_above_hull_meV_per_atom": 181, "band_gap_eV": 0.7, "gap_is_direct": false, "least_direct_gap_eV": 0.74, "density_g_per_cm3": 3.34, "volume_Å3_per_atom": 16.64, "magnetic_order": "none", "dimensions_of_bonding": 2, "is_polar": false, "nearest_neighbours_Å": {"Ti–F": 1.87, "Ga–F": 2.11}, "neighbours": {"Ga": "3 F at 2.11 Å [GaF₃ trigonal pyramid]", "Ti": "6 F at 1.87 Å [TiF₆ octahedron]", "F": "1 Ti at 1.87 Å and 1 Ga at 2.11 Å (Ti–F–Ga 174°)"}, "shortest_distances_of_other_pairs_Å": {"Ga–Ga": 3.27, "Ga–Ti": 3.98}, "lowest_mixture_of_other_formulas": [{"formula": "GaF3", "space_group": "R-3c", "share_of_atoms": 0.444, "formation_energy_eV_per_atom": -2.923, "structure_is_from": "the Materials Project"}, {"formula": "TiF3", "space_group": "C2/c", "share_of_atoms": 0.444, "formation_energy_eV_per_atom": -3.678, "structure_is_from": "the Materials Project"}, {"formula": "Ga", "share_of_atoms": 0.111}], "energy_above_that_mixture_meV_per_atom": 181}, "structure": {"cell": {"a": 5.381, "c": 5.969}, "sites": [["Ga", "2d", "1/3", "2/3", 0.4153], ["Ti", "1a", 0, 0, 0], ["F", "6i", 0.1635, 0.8365, 0.1825]], "relaxed_in": "r²SCAN+U+rVV10 (U = 1.4 eV on Ti)", "before_relaxation": {"source": "a calculated one from the Alexandria database", "space_group": "P-3m1", "cell": {"a": 5.829, "c": 5.274}, "sites": [["Ga", "2d", "1/3", "2/3", 0.4592], ["Ti", "1a", 0, 0, 0], ["F", "6i", 0.154, 0.846, 0.2058]]}}, "notes_on_the_results": {"notes": ["DFT reaches this structure both by itself and after a learned potential has taken the relaxation's first steps. No distortion of lower symmetry was looked for, except any that an order of spins or orbitals brings, so the crystal may be unstable against one.", "With a gap as narrow as this crystal's, r²SCAN+U+rVV10 can put the wrong valley lowest, as it does in Ge.", "The crystal's relaxation moved far from the starting structure.", "Through its 3 F, Ga shares corners with 3 Ti. Through its 6 F, Ti shares corners with 6 Ga.", "The strongest bonds, judged by their lengths, form layers, and the shortest contact between those is Ga–Ga at 3.27 Å.", "No moments survive from a start with parallel spins.", "Occupations of the d shells' natural orbitals, out of 1 for each spin, with U = 1.4 eV on Ti: Ti, 0.26 × 2, 0.15 × 3 in both spins.", "The band gap is indirect, from Γ to K. The least direct gap lies at Γ."]}, "run_times": {"relaxation_and_ground_state": ["The learned potential PET-MAD, first guess at the structure, which DFT may not use (9 atoms): 14 s on 4 vCPUs (AMD EPYC).", "r²SCAN+U+rVV10 single point, 4 runs (9 atoms): from 10 s (80 k-points, spin-polarised) to 12 s (384 k-points) on 4 vCPUs (AMD EPYC), summing to 44 s.", "r²SCAN+U+rVV10 relaxation, 3 runs (9 atoms): from 13 s (48 k-points, 7 steps) to 21 s (135 k-points, 8 steps) on 4 vCPUs (AMD EPYC), summing to 49 s.", "r²SCAN+U+rVV10 relaxation (9 atoms, 336 k-points, 2 steps): 5 s on 16 vCPUs (AMD EPYC).", "r²SCAN+U+rVV10 single point with band energies (9 atoms, 336 k-points, bands at 126 k-points): 8 s on 16 vCPUs (AMD EPYC).", "r²SCAN+U+rVV10 single point with band energies, 2 runs (9 atoms, 336 k-points): 11 s (bands at 11 k-points) and 12 s (bands at 16 k-points) on 4 vCPUs (AMD EPYC).", "Together these used 12 vCPU-minutes."]}}